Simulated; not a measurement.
{"formula": "MgB4", "space_group": "Pnma", "property": "relaxed structure and ground state", "method": {"name": "PBE", "program": "dft", "in_general": "The crystal is relaxed with density functional theory in a plane-wave PAW code, using PBE, a GGA functional, with spin. DFT starts from a learned potential's guess (PET-MAD or PET-OMat) where that lies near the starting structure, and from the starting structure too where the guess goes far. A few collinear magnetic orders are tried wherever a moment survives, and the relaxation keeps the starting symmetry unless such an order lowers it. All this is at 0 K, for perfectly ordered crystals, without zero-point energy, spin–orbit coupling, a Hubbard U or long-range dispersion forces."}, "values": {"volume_Å3_per_atom": 8.95, "density_g_per_cm3": 2.51, "formation_energy_eV_per_atom": -0.14, "band_gap_eV": 0.35, "least_direct_gap_eV": 0.74, "magnetic_order": "none"}, "structure": {"cell": {"a": 5.485, "b": 4.396, "c": 7.423}, "sites": [["Mg", "4c", 0.0456, 0.25, 0.1378], ["B", "4c", 0.0532, 0.25, 0.647], ["B", "4c", 0.2224, 0.25, 0.8464], ["B", "8d", 0.1323, 0.058, 0.4368]], "relaxed_in": "PBE", "starting_structure": "a measured one from the Crystallography Open Database", "before_relaxation": {"space_group": "Pnma", "cell": {"a": 5.464, "b": 4.428, "c": 7.472}, "sites": [["Mg", "4c", 0.051, 0.25, 0.136], ["B", "4c", 0.059, 0.25, 0.646], ["B", "4c", 0.225, 0.25, 0.843], ["B", "8d", 0.13, 0.058, 0.434]]}}, "measured": ["Measured at an unlisted temperature: a = 5.464 Å, b = 4.428 Å and c = 7.472 Å (Comptes Rendus Hebdomadaires des Seances de l'Academie des Sciences, Serie C, Sciences Chimiques 275, 41, 1972; COD 1511477). The relaxed volume is 1.0% smaller. In the measured cell, the relaxed fractional coordinates put every atom within 0.04 Å of its measured place."], "notes_on_the_results": {"notes": ["Relaxed MgB₄: space group Pnma, 20 atoms in the primitive cell, 8.95 Å³ per atom, 2.51 g/cm³", "Neighbours: Mg has 13 B at 2.37 to 2.97 Å and 2 Mg at 3.04 Å [2 more B at 3.11 Å]. B1 has 6 B at 1.75 to 1.83 Å and 2 Mg at 2.77 Å. B2 has 4 B (2 at 1.71, 1 at 1.75 and 1 at 1.82 Å) and 3 Mg (1 at 2.37 and 2 at 2.65 Å). B3 has 5 B at 1.69 to 1.83 Å and 3 Mg (1 at 2.42, 1 at 2.48 and 1 at 2.68 Å).", "Formation energy: −0.140 eV per atom, from hcp Mg (space group P6_3/mmc) and α-rhombohedral B (space group R-3m).", "Magnetism: no moments survive from a start with parallel spins.", "Band gap (PBE): 0.35 eV, indirect, from Γ to a point near k = (0.32, 0, 0.46). The least direct gap is 0.74 eV, at a point near k = (0, 0, 0.17). Here k is in the reciprocal axes of the conventional cell."]}, "run_times": {"this_calculation": ["PBE single point, 2 runs (20 atoms): 12 s (48 k-points, spin-polarised) and 16 s (224 k-points) on 4 vCPUs (AMD EPYC).", "PBE relaxation (20 atoms, 96 k-points, 8 steps): 16 s on 4 vCPUs (AMD EPYC).", "PBE single point with band energies (20 atoms, 120 k-points, bands at 151 k-points): 6 s on 16 vCPUs (AMD EPYC).", "PBE single point with band energies (20 atoms, 120 k-points, bands at 21 k-points): 6 s on 4 vCPUs (AMD EPYC).", "Together these used 4.9 vCPU-minutes."]}}